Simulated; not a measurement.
{"property": "binding energies and charge levels of a defect pair", "host": "4H-SiC", "formula": "SiC", "space_group": "P6_3mc", "defect": "an interstitial F next to an interstitial O", "symbol": "F_i–O_i", "method": "The defects' values and the gaps are calculated by DFT, and not measured. The main ones are the hybrid HSE06's, with r²SCAN's beside them where those were obtained. The program is the DFT code, a plane-wave PAW code, at 420 eV, with one mean-value k-point in each supercell. In every functional the cell is held at r²SCAN's lattice, and the host's sites and the distances between them are r²SCAN's. At each charge r²SCAN relaxed many starts in the small cell (sites, bonds made or broken, spins and random moves), and the best of those in the main cell. HSE06 then relaxed the best few at the charges that might be stable, with further starts where a carrier might settle on one atom. In the main cell the lowest states' energies add r²SCAN's change from that k-point to a 2×2×2 mesh. Charged cells have Kumagai and Oba's correction (Phys. Rev. B 89, 195205), by our own code, with the static permittivity. Band edges are the perfect crystal's in the same functional, a hybrid's from a coarse mesh plus r²SCAN's change to a fine one, and they aren't shifted to the measured gap. As a check of the size, r²SCAN's lowest structures were relaxed again in the large cell. There is no spin–orbit coupling, dispersion term or vibrational energy. Each run's spin is collinear and fixed. Open shells with no net spin were tried only on dangling bonds in a covalent crystal, or where some moments had turned over by themselves. Holes on separate anions were mostly tried only with parallel spins, so their net spin is undecided.", "known_error": "Against 60 measured levels of pairs, most of them in Si and none a deep one in an oxide, this method's HSE06 missed by 0.09 eV on average and by at most 0.42, so close levels or spins may be in the wrong order, and 14 of the 60 came out metastable or at or beyond a band's edge. Against 18 measured binding energies HSE06 missed by 0.21 eV on average and by at most 0.74, nearly always binding too strongly. Other functionals' values weren't checked against measurements. Levels in wide-gap oxides and nitrides are probably less sure, since they move with the share of exact exchange. The large cell moved about 95% of r²SCAN's levels and bindings by 0.09 eV or less, though it tends to move a layered host's further. Searching 61 defects again, with three times the random moves, found a lower state in HSE06 for 5 of them, by 0.2 to 0.5 eV, and at 7 of 183 stable charges.", "definitions": "The two parts are nearest neighbours of their kinds of site, and an interstitial lies beside its partner or on an atom beside it. A binding energy is the separate parts' energy less the pair's, so it's positive where they attract. At a fixed charge the parts share it in the cheapest way that their counted states allow, which may leave a hole (h⁺) or an electron (e⁻) to the crystal. At a given Fermi level each has its own stable charge, and electrons come and go at that level. A neutral defect is the lowest of its neutral state and its charged ones with their carriers given to the crystal, at the band's edge or self-trapped. Each charge has the lowest sites, shape and spin that were found for it, so a level may join states on unlike sites. Levels are thermodynamic. Stable charges, structures and unlabelled values are HSE06's. A level at or just beyond an edge is of a localised state, and may lie inside the real gap, above all where HSE06's is too narrow. Another functional's values are for the same charges, from its own valence band, and may lie outside its own gap. They're left out where no such state was obtained in it, or its lowest isn't counted. A state isn't counted if a carrier has over 30% of its weight spread on the far half of the atoms, so shallow, hydrogen-like levels are missing, and such a donor or acceptor shows as charged across the gap. Nor is one in which the host breaks down at an extreme charge, by joining its anions with more holes than the parts bring or by further atoms leaving their sites, though most that have a milder charge's shape do count, as do most pairs with v_O at +2. Such states weren't searched in full. A state's energy is its cell's less the perfect cell's, with its electrons exchanged at the valence band's top and no reservoir for its atoms. Its nearest atoms are in Å from its middle. An atom's moment is the spin in its share of the cell, which can be a neighbour's dangling bond's. A small v is a vacancy.", "notes_with_values_in_HSE06_unless_they_name_another_method": [], "band_gap_eV": {"HSE06": 3.14, "r2SCAN": 2.6}, "binding_energies": {"at_fixed_charge": [{"reaction": "F_i(+1) + O_i(0) → F_i–O_i(+1)", "binding_eV": {"HSE06": 1.56, "r2SCAN": 1.55, "r2SCAN_in_the_large_cell": 1.57}}, {"reaction": "F_i(-1) + O_i(0) → F_i–O_i(-1)", "binding_eV": {"HSE06": 1.23, "r2SCAN": 1.26, "r2SCAN_in_the_large_cell": 1.26}}], "by_fermi_level_in_HSE06": [{"fermi_level": "the valence band's top", "reaction": "F_i(+1) + O_i(+1) + e⁻ → F_i–O_i(+1)", "binding_eV": {"HSE06": 1.18}}, {"fermi_level": "mid-gap", "reaction": "F_i(-1) + O_i(0) → F_i–O_i(-1)", "binding_eV": {"HSE06": 1.23}}, {"fermi_level": "the conduction band's bottom", "reaction": "F_i(-1) + O_i(-2) → F_i–O_i(-1) + 2 e⁻", "binding_eV": {"HSE06": -0.06}}], "between_neutral_defects_in_HSE06": {"binding_eV": {"HSE06": 1.95}, "with_their_carriers_in_the_crystal": ["F_i(-1)"]}}, "stable_charges_in_HSE06": [1, -1], "charge_transition_levels": [{"transition": "(+1/-1)", "above_valence_band_eV": {"HSE06": 1.1, "r2SCAN": 0.64, "r2SCAN_in_the_large_cell": 0.66}, "below_conduction_band_in_HSE06_eV": 2.04}], "levels_of_metastable_charges_between": [{"transition": "(+1/0)", "above_valence_band_eV": {"HSE06": 1.49, "r2SCAN": 0.89}, "below_conduction_band_in_HSE06_eV": 1.65}, {"transition": "(0/-1)", "above_valence_band_eV": {"HSE06": 0.71, "r2SCAN": 0.4}, "below_conduction_band_in_HSE06_eV": 2.43}], "parts_alone": {"F_i": {"stable_charges_in_HSE06": [1, -1], "charge_transition_levels": [{"transition": "(+1/-1)", "above_valence_band_eV": {"HSE06": 0.94, "r2SCAN": 0.5, "r2SCAN_in_the_large_cell": 0.51}, "below_conduction_band_in_HSE06_eV": 2.2}]}, "O_i": {"stable_charges_in_HSE06": [1, 0, -2], "charge_transition_levels": [{"transition": "(+1/0)", "above_valence_band_eV": {"HSE06": 0.37, "r2SCAN": 0.06, "r2SCAN_in_the_large_cell": 0.1}, "below_conduction_band_in_HSE06_eV": 2.77}, {"transition": "(0/-2)", "above_valence_band_eV": {"HSE06": 2.49, "r2SCAN": 2.01, "r2SCAN_in_the_large_cell": 2.01}, "below_conduction_band_in_HSE06_eV": 0.65}], "levels_of_metastable_charges_between": [{"transition": "(-1/-2)", "above_valence_band_eV": {"HSE06": 1.64, "r2SCAN": 1.19}, "below_conduction_band_in_HSE06_eV": 1.5}]}}, "states": [{"method": "HSE06, with r²SCAN's change to the finer mesh in its energy", "charge": 3, "stable_for_fermi_levels_eV": null, "net_spin_μB": 0, "structure": "One F lies 0.96 Å from a 4-fold site of Si, with 1 C at 1.57 Å and 1 Si at 1.68 Å. One O lies 0.77 Å from a 4-fold site of C, with 1 C at 1.35 Å and 2 Si at 1.74 to 1.75 Å. Those two atoms are 2.21 Å apart. Of the host's other atoms, these have drawn apart: Si–C from 1.89 to 2.68 Å, C–Si from 1.88 to 2.64 Å and Si–C from 1.89 to 2.99 Å.", "energy_eV": {"HSE06": -1368.005}, "of_which_Kumagai_Oba_correction_eV": 1.828}, {"method": "HSE06, with r²SCAN's change to the finer mesh in its energy", "charge": 2, "stable_for_fermi_levels_eV": null, "net_spin_μB": 1, "structure": "One F lies 0.95 Å from a 4-fold site of Si, with 1 C at 1.54 Å and 1 Si at 1.66 Å. One O lies 0.85 Å from a 4-fold site of C, with 1 C at 1.38 Å and 2 Si at 1.69 to 1.70 Å. Those two atoms are 2.24 Å apart. Of the host's other atoms, these have drawn apart: Si–C from 1.89 to 2.55 Å, C–Si from 1.88 to 2.67 Å and Si–C from 1.89 to 2.97 Å. Its largest moments, in μB, are 0.71 on C.", "energy_eV": {"HSE06": -1368.652}, "of_which_Kumagai_Oba_correction_eV": 0.889}, {"method": "HSE06, with r²SCAN's change to the finer mesh in its energy", "charge": 1, "stable_for_fermi_levels_eV": [0.0, 1.1], "net_spin_μB": 0, "structure": "One O lies 0.76 Å from a 4-fold site of C, with 1 C at 1.38 Å and 2 Si at 1.74 to 1.87 Å. One F lies between the sites, with 1 C at 1.42 Å and 1 Si at 1.93 Å. Those two atoms are 2.06 Å apart. Of the host's other atoms, these have drawn apart: Si–C from 1.89 to 2.55 Å and C–Si from 1.88 to 2.63 Å.", "energy_eV": {"HSE06": -1369.445}, "of_which_Kumagai_Oba_correction_eV": 0.289, "nearest_atoms": ["O 0.01 1.00 0.25", "F -0.01 -1.00 -0.25", "C 0.00 -0.21 0.93", "Si 0.01 2.41 1.27", "Si 0.00 0.44 -1.53", "Si 1.57 -2.30 -1.23", "Si -1.58 -2.31 -1.24", "C 1.61 -2.40 0.70", "C -1.62 -2.41 0.70", "C -1.58 -0.50 -1.94", "C 1.57 -0.50 -1.94", "Si -1.73 -0.71 1.46", "Si 1.72 -0.71 1.47", "C 0.00 2.22 -1.96", "C -1.56 3.08 0.64"]}, {"method": "HSE06, with r²SCAN's change to the finer mesh in its energy", "charge": 0, "stable_for_fermi_levels_eV": null, "net_spin_μB": 1, "structure": "One O lies 0.84 Å from a 4-fold site of C, with 1 C at 1.39 Å and 2 Si at 1.75 to 1.76 Å. One F lies between the sites, with 3 Si at 1.79 to 2.07 Å, 3 C at 2.09 to 2.30 Å and 1 O at 2.20 Å. Those two atoms are 2.20 Å apart. Of the host's other atoms, these have drawn apart: Si–C from 1.89 to 2.72 Å. Its largest moments, in μB, are 0.61 on C.", "energy_eV": {"HSE06": -1367.955}, "of_which_Kumagai_Oba_correction_eV": 0}, {"method": "HSE06, with r²SCAN's change to the finer mesh in its energy", "charge": -1, "stable_for_fermi_levels_eV": [1.1, 3.14], "net_spin_μB": 0, "structure": "One O lies 0.98 Å from a 4-fold site of C, with 1 C at 1.42 Å and 2 Si at 1.63 to 1.92 Å. One F lies between the sites, with 3 Si at 1.86 to 1.98 Å, 1 O at 2.21 Å and 5 C at 2.29 to 2.33 Å. Those two atoms are 2.21 Å apart. Of the host's other atoms, these have drawn apart: Si–C from 1.89 to 2.76 Å.", "energy_eV": {"HSE06": -1367.241}, "of_which_Kumagai_Oba_correction_eV": 0.05, "nearest_atoms": ["O 0.00 1.08 0.22", "F 0.00 -1.08 -0.22", "C 0.00 0.45 1.48", "Si 0.00 0.45 -1.28", "Si 0.00 2.28 1.72", "Si -1.51 -2.16 -0.92", "Si 1.51 -2.16 -0.92", "C 0.00 2.30 -1.74", "C 1.63 -0.40 -1.71", "C -1.63 -0.40 -1.71", "C 1.60 -2.24 1.01", "C -1.60 -2.24 1.01", "C 0.00 -3.12 -1.58", "Si -1.59 -0.49 1.72", "Si 1.59 -0.48 1.73"], "next_state_found": {"method": "HSE06, with r²SCAN's change to the finer mesh in its energy", "higher_by_eV": {"HSE06": 0.16}, "net_spin_μB": 0, "structure": "One O lies between the sites, with 1 C at 1.41 Å and 1 Si at 1.60 Å. One F lies between the sites, with 3 Si at 1.85 to 1.96 Å, 1 O at 2.23 Å and 5 C at 2.30 to 2.35 Å. Those two atoms are 2.23 Å apart. Of the host's other atoms, these have drawn apart: Si–C from 1.89 to 2.76 Å."}}, {"method": "HSE06, with r²SCAN's change to the finer mesh in its energy", "charge": -2, "stable_for_fermi_levels_eV": null, "net_spin_μB": 1, "structure": "One F lies between the sites, with 3 Si at 1.75 to 2.16 Å and 2 C at 2.27 to 2.28 Å. One O lies between the sites, with 3 Si at 1.66 to 1.87 Å. Those two atoms are 2.38 Å apart. Of the host's other atoms, these have drawn apart: Si–C from 1.89 to 2.92 Å. Its largest moments, in μB, are 0.70 on C.", "energy_eV": {"HSE06": -1362.966}, "of_which_Kumagai_Oba_correction_eV": 0.422}, {"method": "HSE06, with r²SCAN's change to the finer mesh in its energy", "charge": -3, "stable_for_fermi_levels_eV": null, "net_spin_μB": 0, "structure": "One O lies between the sites, with 4 Si at 1.78 to 1.80 Å and 1 C at 2.33 Å. One F lies between the sites, with 3 Si at 1.90 Å, 6 C at 2.29 to 2.32 Å and 1 O at 2.44 Å. Those two atoms are 2.44 Å apart.", "energy_eV": {"HSE06": -1360.674}, "of_which_Kumagai_Oba_correction_eV": 1.122}], "search": {"charges_tried": [-5, -4, -3, -2, -1, 0, 1, 2, 3], "r2SCAN_relaxations_in_the_small_cell": 600, "r2SCAN_relaxations_in_the_main_cell": 55, "HSE06_relaxations": 21}, "host_crystal": {"lattice": "relaxed in r²SCAN", "primitive_cell_Å": ["3.0775 0.0000 0.0000", "-1.5388 2.6652 0.0000", "0.0000 0.0000 10.0765"], "atoms_Å": ["Si 0.0000 0.0000 10.0762", "Si 0.0000 0.0000 5.0380", "Si 0.0000 1.7768 2.5194", "Si 1.5388 0.8884 7.5577", "C 0.0000 0.0000 1.8885", "C 0.0000 0.0000 6.9268", "C 0.0000 1.7768 4.4143", "C 1.5388 0.8884 9.4526"], "static_permittivity_in_r2SCAN_xx_yy_zz": [9.7, 9.7, 10.4], "supercells": {"small": {"atoms": 96, "nearest_image_Å": 10.7}, "main": {"atoms": 160, "nearest_image_Å": 12.3, "matrix": [[0, 4, 0], [2, -1, -1], [-5, -2, 0]], "k_point": [0.188, 0.145, 0.25]}, "large": {"atoms": 320, "nearest_image_Å": 15.9}}}, "run_times": ["search of many r²SCAN relaxations, four at a time, in the small cell, 14 runs (97 to 98 atoms): 419 to 2,185 s each on 16 vCPUs (AMD EPYC, Intel Xeon).", "r²SCAN relaxation, in the main cell, 56 runs: 18 to 163 s each on 8 vCPUs (AMD EPYC, Intel Xeon).", "HSE06 band edges, in the primitive cell (8 atoms): 8 s on 32 vCPUs (AMD EPYC).", "r²SCAN band edges, in the primitive cell, 2 runs (8 atoms): 6 to 10 s each on 32 vCPUs (AMD EPYC).", "HSE06 relaxation, in the main cell, 22 runs: 5 to 17 s each on one H100.", "r²SCAN single point, in the main cell on 2×2×2 k-points, 27 runs: 24 to 137 s each on 16 vCPUs (AMD EPYC, Intel Xeon).", "r²SCAN single point, in the main cell, 11 runs: 23 to 48 s each on 8 vCPUs (AMD EPYC).", "r²SCAN relaxation, in the large cell: 31 s on 32 vCPUs (AMD EPYC).", "r²SCAN relaxation, in the large cell, 3 runs: 4 to 5 s each on one H100."]}